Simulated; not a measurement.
{"formula": "AuI", "space_group": "P4_2/ncm", "property": "effective masses", "method": {"name": "r²SCAN+rVV10 without spin–orbit coupling or phonons, as the bare bands' conductivity masses, averaged over each edge's carriers at 300 K", "program": "The DFT code and BoltzTraP2 26.3.1", "known_error": "In our tests against HSE06 with spin–orbit coupling, r²SCAN's mean masses were 8% off for the electrons of 12 semiconductors and 13% off for the holes of nine, which were mostly too light."}, "notes": ["A carrier's mass is the harmonic mean over directions.", "The distance to the next band is the least at one k-point, among the states within 0.1 eV of the edge.", "Spin–orbit coupling on its heavy atoms can change the masses markedly.", "Spin–orbit coupling splits a degenerate valence top, and can make the holes' density-of-states mass lighter.", "Coordinates of k are in the reciprocal axes of the conventional cell.", "The remaining notes are on the crystal's structure and ground state.", "In our tests on compounds of Rh, Ir, Pd, Pt or Au with oxygen or a halogen, the gap in r²SCAN+rVV10 was typically 30 to 50% narrower than HSE06's, which may itself be too wide.", "With spin–orbit coupling a gap in r²SCAN+rVV10 is usually too narrow, so it needn't be nearer the real one than the gap without."], "structure": {"origin_choice": 2, "cell": {"a": 4.249, "c": 14.137}, "sites": [["Au", "4c", 0, 0, 0.5], ["I", "4e", 0.25, 0.25, 0.1528]], "relaxed_in": "r²SCAN+rVV10", "starting_structure": "a measured one from the Crystallography Open Database"}, "values": {"electron_mass_mₑ": 0.48, "electron_masses_by_direction_mₑ": {"in the ab plane": 0.55, "along c": 0.39}, "electron_density_of_states_mass_mₑ": 1.3, "effective_density_of_conduction_states_at_300_K_per_cm3": 3.8e+19, "conduction_bottom_at": "near k = (0.47, 0, 0)", "distance_to_the_next_conduction_band_eV": 0.0, "hole_mass_mₑ": 0.6, "hole_masses_by_direction_mₑ": {"in the ab plane": 0.42, "along c": 3.2}, "hole_density_of_states_mass_mₑ": 1.2, "effective_density_of_valence_states_at_300_K_per_cm3": 3.2e+19, "valence_top_at": "Γ", "distance_to_the_next_valence_band_eV": 0.0}, "ground_state": {"method": "r²SCAN+rVV10", "program": "dft", "energy_above_hull_meV_per_atom": 4, "magnetic_order": "none"}, "notes_on_the_results": {"notes": ["Two bands meet at the valence top."]}, "run_times": {"this_property": ["r²SCAN+rVV10 single point with band energies, 2 runs (8 atoms, 32 k-points): 7 s (bands at 30 k-points) and 7 s (bands at 1 k-point) on 4 vCPUs (AMD EPYC).", "r²SCAN+rVV10 single point with band energies, 5 runs (8 atoms, 32 k-points): from 10 s (bands at 240 k-points) to 17 s (bands at 320 k-points) on 16 vCPUs (AMD EPYC), summing to 59 s.", "BoltzTraP2, band interpolation and Boltzmann transport (8 atoms, 6 bands, 636 irreducible k-points): 17 s on 4 vCPUs (AMD EPYC).", "Together these used 18 vCPU-minutes."]}}